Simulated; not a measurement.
{"material": "amorphous MgAl₂O₄", "defect": "interstitial Na", "method": "These results are calculated by density functional theory, in the hybrid HSE06 unless a key names another functional. The film is modelled by 6 periodic cells, with no surface, which were chosen from 8 for a low energy and a wide gap. First the learned potential PET-MAD-S 1.6 quenched them from the melt at about 60 K/ps, with springs to keep hot anions from pairing. r²SCAN then aged each by keeping whichever of over 100 local disturbances lowered it, and r²SCAN+rVV10 relaxed it to zero stress. Plain r²SCAN then relaxed its atoms once more. Each site is a random hollow of a cell. The film only relaxes about the defect, and isn't melted or annealed with it, so an impurity that was there during growth may be bonded otherwise. The search can move the defect by a bond or more, and to another place at each charge. Our plane-wave PAW DFT code relaxed each charge at fixed volume and spin, first in r²SCAN (500 eV) from distorted starts and from the neighbouring charges' structures, and then in HSE06 (450 eV) from the best of those, at the k-point (¼, ¼, ¼), with Γ too for the band edges. Spin–orbit coupling and zero-point motion are left out. Charged cells have Kumagai and Oba's correction, and vertical levels that of Gake et al., both in our own code, with the film's dielectric constants from perturbation theory in r²SCAN, at Γ in one to three of its cells.", "known_error": "In our tests, mostly on vacancies, H and main-group guests in oxides and nitrides, a site's thermodynamic level in HSE06 moved by 0.05 eV in VASP at the same structures (root mean square), by 0.2 in a cell four times as large, and by 0.2 with 60% more starts, which moved a mean of six sites by 0.1. Most hardly moved, and a few by 1 eV or more. Those starts moved HSE06's vertical levels by 0.4 eV, and formation energies in both HSE06 and r²SCAN by 0.2, apart from two sites in Si₃N₄. Where we compared them, HSE06's gaps of such cells lay from about 1.5 eV under measured ones (SiO₂ and AlN) to about 1 over (Nb₂O₅), so whether a level near an edge is in a real film's gap isn't settled.", "check_against_measurements": "In HSE06, eleven vertical levels in amorphous oxides were 0.9 eV from measured absorption, photoemission and detrapping energies (root mean square), which misses our bar of 0.6, though an absorption also has the attraction that these leave out. The error in a change was 1.2 eV, against 2.1 for predicting none. HSE06's thermodynamic levels in two silicate glasses failed against redox potentials in melts: under 80% of pairs were in order, and changes were worse than predicting none. A melt compensates each charge and these cells don't, and the errors follow the defect's charge, by about 1 eV for each unit.", "definitions": "A level is the Fermi level at which two relaxed charges are equal in energy, whatever barrier lies between them. A vertical level keeps the atoms of its first charge, and has no attraction between electron and hole. Each method's edges are its own highest filled and lowest empty levels of the same cell with nothing added. They can be tail states, and they and the film's own traps can lie on the miscoordinated atoms that a fast quench leaves. U is the level at which a charge gains an electron less that at which it loses one. It is given only at sites where every carrier is on or beside the defect, and the spin on the Na changes in both steps with no bond between anions made or broken, so its mean needn't be the difference of the mean levels. A carrier counts as spread if under about half of it lies in a sphere of 15 atoms' volume. So small a cell can't hold a shallow, hydrogen-like state. A state with no unpaired electron is spin-restricted. Each method has its own state of each charge, which is the lowest that it found, except that one with a spread carrier has to be 0.7 eV lower to count, and one with a carrier trapped elsewhere 0.5 eV. Charges that weren't tried can be lower, as the film itself can trap further carriers. A bond is any contact within 0.45 Å of the covalent radii's sum that no third atom bridges at over 80°. Formation energies have the Fermi level at the method's own valence edge, and exchange atoms with bcc Na. They leave out what the glass itself gained, where undoing the defect shows a gain. If the Na held all the change, its formal valence would be the charge. An atom's spin or share is that in its Voronoi cell.", "charges_tried": ["+1", "0"], "site": "6 of 6", "place_angstrom": [10.72, 8.71, 9.64], "the_host_cells_atoms_by_number_of_bonds_in_r2scan": {"Al": {"4": 23, "5": 6, "6": 1}, "Mg": {"4": 3, "5": 10, "6": 2}, "O": {"2": 1, "3": 36, "4": 23}}, "structure_before_relaxing_made_from_the_r2scan_host": {"lattice_angstrom": [[10.777, 0.455, 0.009], [0.46, 10.719, 0.26], [0.009, 0.255, 10.437]], "positions_angstrom": {"Al1": [5.58, 5.84, 9.17], "Al2": [3.42, 5.68, 2.55], "Al3": [3.19, 7.6, 10.4], "Al4": [10.91, 7.43, 4.45], "Al5": [8.45, 6.9, 9.33], "Al6": [9.54, 1.16, 0.2], "Al7": [2.92, 4.73, 9.94], "Al8": [7.82, 10.44, 2.09], "Al9": [3.44, 0.63, 5.79], "Al10": [1.06, 5.34, 6.93], "Al11": [5.1, 0.59, 8.4], "Al12": [5.46, 10.96, 3.28], "Al13": [1.21, 2.28, 7.05], "Al14": [6.69, 5.85, 2.71], "Al15": [5.14, 2.85, 4.36], "Al16": [1.05, 9.65, 5.52], "Al17": [4.01, 3.77, 7.15], "Al18": [10.53, 1.83, 4.26], "Al19": [8.96, 7.82, 1.98], "Al20": [1.14, 8.8, 1.33], "Al21": [8.56, 9.92, 9.48], "Al22": [2.88, 5.2, 4.97], "Al23": [10.39, 8.37, 7.39], "Al24": [2.62, 1.91, 9.52], "Al25": [9.21, 4.4, 7.42], "Al26": [1.63, 0.43, 1.91], "Al27": [6.62, 8.29, 3.85], "Al28": [11.25, 3.87, 10.9], "Al29": [7.09, 1.99, 6.51], "Al30": [5.28, 3.91, 1.31], "Mg31": [6.42, 8.4, 0.44], "Mg32": [6.76, 9.64, 7.0], "Mg33": [8.61, 10.13, 4.85], "Mg34": [3.24, 8.6, 4.04], "Mg35": [9.54, 4.7, 3.35], "Mg36": [6.44, 4.97, 5.8], "Mg37": [7.59, 2.41, 3.0], "Mg38": [1.14, 10.15, 9.04], "Mg39": [9.51, 1.0, 7.07], "Mg40": [8.37, 6.99, 5.31], "Mg41": [8.75, 4.52, 0.59], "Mg42": [4.3, 10.02, 1.06], "Mg43": [0.45, 5.89, 0.9], "Mg44": [6.89, 3.56, 8.7], "Mg45": [2.75, 2.63, 2.42], "O46": [10.46, 10.87, 4.7], "O47": [2.54, 9.39, 2.22], "O48": [1.3, 1.29, 8.51], "O49": [1.77, 8.66, 10.11], "O50": [1.33, 8.23, 4.53], "O51": [3.48, 6.61, 4.06], "O52": [3.31, 3.4, 8.81], "O53": [2.79, 4.26, 3.44], "O54": [5.02, 10.57, 7.17], "O55": [6.17, 4.46, 10.26], "O56": [7.74, 4.51, 2.29], "O57": [11.22, 9.96, 7.28], "O58": [10.61, 4.61, 1.73], "O59": [6.79, 0.56, 3.42], "O60": [9.0, 8.45, 8.53], "O61": [0.23, 3.79, 7.29], "O62": [2.77, 5.04, 6.8], "O63": [7.05, 7.43, 2.1], "O64": [9.5, 6.68, 3.57], "O65": [8.37, 9.09, 3.19], "O66": [1.2, 4.74, 10.0], "O67": [4.53, 8.32, 0.25], "O68": [2.71, 10.2, 5.5], "O69": [9.26, 2.89, 3.88], "O70": [8.2, 11.1, 6.63], "O71": [6.72, 2.97, 5.14], "O72": [2.91, 2.23, 6.52], "O73": [7.25, 8.64, 5.49], "O74": [3.59, 3.76, 0.94], "O75": [3.87, 0.73, 9.61], "O76": [3.85, 6.18, 9.47], "O77": [6.9, 10.19, 9.01], "O78": [8.41, 9.19, 0.7], "O79": [9.37, 0.44, 9.09], "O80": [1.0, 5.57, 5.15], "O81": [8.39, 5.31, 6.21], "O82": [0.62, 10.52, 1.11], "O83": [8.37, 2.8, 7.48], "O84": [9.88, 8.12, 5.76], "O85": [5.13, 9.24, 3.8], "O86": [0.14, 1.45, 6.0], "O87": [4.4, 1.28, 4.47], "O88": [6.14, 10.24, 1.61], "O89": [1.12, 1.51, 3.17], "O90": [9.79, 3.11, 10.33], "O91": [4.51, 4.16, 5.38], "O92": [5.55, 2.85, 2.65], "O93": [8.17, 1.18, 1.26], "O94": [6.62, 6.41, 4.37], "O95": [2.45, 6.37, 1.26], "O96": [9.14, 6.56, 0.51], "O97": [6.7, 7.16, 9.39], "O98": [1.72, 1.91, 0.62], "O99": [0.48, 6.57, 7.94], "O100": [3.46, 0.77, 2.1], "O101": [5.12, 5.5, 2.06], "O102": [5.79, 2.13, 7.78], "O103": [8.58, 5.16, 8.91], "O104": [5.59, 4.83, 7.69], "O105": [10.78, 8.09, 1.86], "Na106": [10.72, 8.71, 9.64]}}, "gap_in_hse06_ev": 5.0, "gap_in_r2scan_ev": 3.91, "levels": [{"charges": "+1/0", "above_valence_edge_in_hse06_ev": 4.85, "below_conduction_edge_in_hse06_ev": 0.15, "above_valence_edge_in_r2scan_ev": 3.9, "notes_on_hse06": ["Here a carrier lies mainly on the film's atoms beyond the defect's first neighbours at charge 0, in a trap that the film has anyway or that the defect made."]}], "states_in_hse06": [{"charge": "+1", "unpaired_electrons": 0, "lowest_of_the_charges_tried_at_fermi_levels": "below 4.85 eV", "formation_energy_in_r2scan_ev": -2.65, "correction_included_in_hse06_ev": 0.31, "bonds_of_the_added_Na": "O at 2.16, O at 2.26, O at 2.38, O at 2.41, O at 2.44, O at 2.65 Å", "unpaired_electrons_tried_in_either_method": [0], "starts": {"HSE06": 2, "r²SCAN": 9}, "largest_force_ev_per_angstrom": 0.022, "relaxed_positions_of_atoms_that_moved_over_0.15_angstrom": {"Al2": [3.65, 5.87, 2.59], "Al5": [8.29, 6.88, 9.34], "Al27": [6.29, 8.11, 3.99], "Mg35": [9.43, 4.65, 3.47], "Mg43": [1.03, 5.53, 1.88], "O51": [3.6, 6.69, 4.13], "O52": [3.16, 3.44, 8.75], "O53": [2.61, 4.52, 3.19], "O58": [10.54, 4.53, 1.89], "O63": [7.02, 7.58, 2.34], "O65": [8.89, 9.26, 3.05], "O66": [1.28, 4.83, 10.35], "O74": [3.73, 3.68, 0.88], "O91": [4.4, 4.1, 5.24], "O95": [2.66, 6.56, 1.36], "O96": [8.86, 6.56, 0.56], "O97": [6.59, 7.17, 9.28], "O105": [10.91, 7.86, 1.78], "Na106": [11.03, 7.26, 9.96]}}, {"charge": "0", "unpaired_electrons": 1, "carriers": "some trapped elsewhere in the film", "lowest_of_the_charges_tried_at_fermi_levels": "above 4.85 eV", "formation_energy_in_r2scan_ev": 1.25, "bonds_of_the_added_Na": "O at 2.18, O at 2.25, O at 2.45, O at 2.59, O at 2.60, O at 2.69, O at 2.75 Å", "atoms_with_most_spin": [{"atom": "Mg44", "spin": 0.3, "from_the_added_atom_angstrom": 5.9, "bonds": "O at 1.99, O at 2.01, O at 2.11, O at 2.29 Å"}, {"atom": "Al30", "spin": 0.22, "from_the_added_atom_angstrom": 6.2, "bonds": "O at 1.78, O at 1.82, O at 1.85, O at 1.86, O at 2.25 Å"}], "other_minima": [{"uncorrected_energy_over_this_in_hse06_ev": 0.11, "unpaired_electrons": 1}], "unpaired_electrons_tried_in_either_method": [1], "starts": {"HSE06": 2, "r²SCAN": 13}, "largest_force_ev_per_angstrom": 0.013, "relaxed_positions_of_atoms_that_moved_over_0.15_angstrom": {"Al1": [5.57, 5.9, 8.81], "Al2": [3.75, 5.88, 2.52], "Al3": [3.36, 7.68, 10.3], "Al4": [10.77, 7.5, 4.43], "Al5": [8.23, 6.95, 9.22], "Al7": [3.09, 4.73, 9.84], "Al8": [7.98, 10.43, 2.18], "Al10": [1.01, 5.31, 6.72], "Al11": [5.08, 0.44, 8.4], "Al14": [6.85, 5.91, 2.7], "Al15": [5.2, 2.7, 4.36], "Al17": [3.89, 3.68, 6.97], "Al22": [2.85, 5.15, 4.76], "Al27": [6.24, 8.05, 4.08], "Al30": [5.73, 3.96, 1.16], "Mg31": [6.55, 8.54, 0.7], "Mg32": [6.54, 9.07, 7.28], "Mg36": [6.48, 4.79, 5.81], "Mg39": [9.54, 0.9, 6.96], "Mg41": [8.73, 4.6, 0.46], "Mg43": [1.15, 5.56, 1.81], "Mg44": [6.62, 3.27, 8.92], "Mg45": [3.34, 2.72, 2.1], "O46": [10.37, 10.9, 4.94], "O52": [3.11, 3.42, 8.65], "O53": [2.68, 4.5, 3.01], "O54": [4.94, 10.31, 7.24], "O55": [6.45, 4.93, 10.04], "O60": [9.14, 8.45, 8.63], "O62": [2.69, 4.95, 6.56], "O63": [7.01, 7.65, 2.45], "O65": [8.92, 9.25, 3.14], "O66": [1.45, 4.85, 10.38], "O67": [4.73, 8.36, 0.16], "O74": [4.06, 3.72, 0.6], "O76": [3.87, 6.25, 9.3], "O80": [0.93, 5.58, 4.92], "O82": [0.73, 10.47, 0.94], "O83": [8.23, 2.88, 7.62], "O85": [4.99, 9.2, 3.86], "O87": [4.48, 1.13, 4.54], "O89": [0.96, 1.39, 3.14], "O91": [4.35, 4.01, 5.15], "O93": [8.34, 1.17, 1.37], "O94": [6.53, 6.23, 4.43], "O95": [2.76, 6.63, 1.32], "O96": [8.51, 6.7, 0.53], "O97": [6.65, 7.24, 8.45], "O98": [1.85, 1.99, 0.66], "O99": [0.65, 6.62, 7.73], "O101": [5.33, 5.56, 1.95], "O102": [5.68, 1.97, 7.74], "O103": [9.01, 5.43, 8.91], "O104": [5.41, 4.65, 7.54], "O105": [10.91, 7.85, 1.67], "Na106": [10.97, 7.1, 9.87]}}]}